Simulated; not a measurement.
{"film": "amorphous InGaZnO₄", "defect": "one added O", "series": "Added O atoms in amorphous InGaZnO₄, from site to site", "method": "Plane-wave PAW DFT in our DFT code, at the one k-point (¼, ¼, ¼) and at the film's own fixed lattice. r²SCAN found the structures, with the middle of a smooth cutoff at 330 eV in the searches and then at 540 eV. HSE06, DD-PBE0 and HISS are single points at those structures, at 510 eV. DD-PBE0 has 1/ε∞ = 0.276 of exact exchange, by the film's calculated ε∞, and HISS is a double range-separated hybrid. An even number of electrons was relaxed without spin, and then tested for a lower magnetic state in r²SCAN, but in the hybrids only at a peroxide's saddles with a narrow gap. \"HSE06, relaxed\" is no single point, but has each structure converged again in HSE06. At each charge DFT relaxed starting structures about the site. Where a first round of those gave a form of the wanted sort, with an even number of electrons, a learned potential proposed more. The lowest form of that sort was taken, which needn't be the lowest in the cell. Where hops were searched, it then settled, step by step, into any lower minimum that it reaches with its charge kept, either over less than 0.2 eV or, if that minimum is no hop away, by a way no higher than its lowest hop. The film wasn't annealed about it. At −2 the added O is an oxide ion like the rest, and is taken to be the one that is left over when all O are matched to the perfect film's sites by the least movement. At 0 two O are bonded, as a peroxide. The first starts lay within about 3.5 Å of the chosen O, and were followed wherever they relaxed to. The charge −1, which has one hole within 4.2 Å of the added O, was searched from their forms. A single hole counts as trapped if two atoms have at least 0.45 of its spin in r²SCAN, by Hirshfeld's moments. r²SCAN tends to spread a hole, and to distort the film too little about it. It may find none where a hybrid would, and the hybrids' single points may bind one too weakly. That, or a missed form, would make the correlation energy U too low. So a hole was also relaxed in HSE06 directly, with the metals pushed back from one O near the defect, and the spin set there. It began from r²SCAN's lowest minimum, or from the form with no hole, and r²SCAN's starts may include its result. In \"HSE06, relaxed\", levels and comparisons between sites take the lower of the two forms, unless that hole went over 4.2 Å away. Where it's over 0.1 eV the lower, those comparisons leave out the other methods' values that involve this charge, as a film's means always do. They leave out those values in every method where HSE06's hole didn't stay at the defect, and r²SCAN's lies over 0.2 eV above one that spread or went elsewhere. A formation energy has the Fermi level at the same method's conduction edge, counts O from ½O₂ at rest, and has Kumagai and Oba's correction for a charge's images. A level (q/q′) is the Fermi level at which those charges' lowest forms tie. Unless they say otherwise, levels are counted from the same method's conduction edge in the perfect cell, with its atoms at rest, so a positive one is in the band. The valence edge is that cell's highest filled level, and a level under it means that the holes would rather be in the band. Two charges' forms may lie at different places, and what is calculated from both then includes the energy of that move. The edges are from a 2×2×2 mesh through Γ. Electrons that spread over more than a quarter of the atoms are the band's, and give no value. Atoms' charges and spins, lengths and harmonic wavenumbers are r²SCAN's, the last with all but the defect's own atoms held. A free energy adds the ideal gases, those atoms' modes and an O₂'s spin states, less the chosen O's three modes for each O of the film that those atoms include or replace, and no other change in the film's vibrations or edges. To see whether the glass itself had relaxed, each of r²SCAN's forms was undone and relaxed, which can miss a gain. A form one hop away wasn't, and may include one. It's the end of a hop that was recorded, and others may end lower. In, Ga and Zn count as bonded to O, F or N within 2.65, 2.35 and 2.5 Å, and to Cl within 0.35 more. Two anions are bonded within 2.1 Å, or 2.3 with Cl. A metal's count of O leaves out an added O₂. Its bond to O is broken or made if it passes that length by 0.15 Å on both sides. Coordinates are in Å from the middle of the defect's anions, or from the O that has most of a lone hole, as are a form's distances to the chosen site and to other forms. The film's change leaves out any atom that is added or taken out, with its bonds.", "film's_making": "The film is modelled by 8 cubic, periodic and stoichiometric cells of 168 atoms, with no surface and no hydrogen of their own. A learned potential cooled each from a melt, at 10 K/ps from 1,900 to 700 K, at no pressure. r²SCAN relaxed the cells to zero pressure, though a cube keeps a shear stress of about 1 GPa, and aged them: it put a vacancy (neutral, and +2) or a proton at each O, or a hydride beside each metal atom, relaxed, undid that and relaxed again, and kept any form that was over 0.04 eV lower with no O–O or metal–metal bond. A wider search can still find lower ones. A sputtered or ALD film isn't made so, and its structure may differ.", "known_errors": "At 30 sites of ten such defects in three compositions, r²SCAN's search was repeated with up to twice the starts and other random shakes. Of their 55 forms, 51 kept their energy within 0.05 eV. The other four differed by 0.3 to 0.5 eV (20 to 35% of r²SCAN's mean gap), two each way, so a search can miss a lower form. In cells four times as large, relaxed again in r²SCAN at the lower cutoff and with no new search, 55 formation energies moved by 0.13 eV, and 39 levels by 0.12 (root mean squares; both about 9% of that gap). Those of charged added O, of two holes and of two trapped electrons moved by up to 0.5. At the same structures, 16 r²SCAN levels differed in VASP by 0.04 eV, and 47 formation energies by 0.08 (root mean squares; 3 and 6% of that gap). From each method's conduction edge, 27 two-electron levels of added O, and of N, F or Cl in an O's place, lay on average 0.60 eV higher in r²SCAN than in the RPA with G₀W₀'s edge, and 0.42 higher in HSE06 (20 and 14% of G₀W₀'s gap). DD-PBE0's and HISS's differed from the RPA's by 2 and 4% of it (root mean squares).", "lab_check": "No energy or level of this defect in an amorphous film was compared with a measurement, so those and their trends with composition are unchecked. We found no sound measured energy of a peroxide of In, Ga or Zn. In crystals, the enthalpies of making Li₂O₂, SrO₂ and BaO₂ from their metals' oxides and O₂ were compared with measured ones, at 298 K and with r²SCAN's harmonic modes. HSE06's were too high by 0.29 eV for each added O (a root mean square; 49% of their size), which misses our bar of 0.2 eV, DD-PBE0's by 49%, HISS's by 41% and r²SCAN's by 27%. HSE06's changes between metals were off by 17% of the measured changes, within our bar of 50%. HSE06's gap of amorphous InGaZnO₄ is 21% under measured ones, and DD-PBE0's and HISS's are 8 to 9% over.", "cell": {"atoms": "In24 Ga24 Zn24 O96", "side_Å": 12.92, "film's_density_g/cm³": 5.84}, "site": "cell 8, site 114, an O that was chosen at random, apart from its cell's others", "cell's_gap_eV": {"r²SCAN": 1.45, "HSE06": 2.57, "DD-PBE0": 3.51, "HISS": 3.45, "HSE06, relaxed": 2.63}, "calculated_static_permittivity_in_the_correction": 13.1, "charges": [{"charge": "0", "starting_structures": "45", "it_is": "a peroxide ion", "bonds": ["O–O at 1.475 Å"], "its_anions": [{"atom": "O", "its_metals_(and_how_many_O_each_has)": "Ga at 1.91 Å (4 O), In at 2.13 Å (6 O)", "Bader_charge_e": -0.74}, {"atom": "O", "its_metals_(and_how_many_O_each_has)": "In at 2.19 Å (6 O), In at 2.33 Å (6 O)", "Bader_charge_e": -0.68}], "from_the_chosen_site_Å": 2.99, "film's_change": {"furthest_move": "O by 0.56 Å", "move_over_0.5_Å": "1 O", "bonds_broken": "1 In–O and 1 Ga–O"}, "its_own_atoms'_wavenumbers_cm⁻¹": [898, 607, 375, 333, 269, 203], "formation_energy_eV": {"r²SCAN": 0.79, "HSE06": 0.93, "DD-PBE0": 0.91, "HISS": 0.77, "HSE06, relaxed": 0.92}, "to_add_for_a_free_energy_eV": {"against": "0.2 bar of O₂"}}, {"charge": "−1", "starting_structures": "9, of which 8 spread the hole over many atoms", "its_anions": [{"atom": "O", "its_metals_(and_how_many_O_each_has)": "Ga at 1.89 Å (5 O), In at 2.14 Å (6 O), In at 2.24 Å (7 O)", "Bader_charge_e": -1.04, "spin": 0.44}], "atoms_with_at_least_0.1_of_the_hole's_spin": [{"atom": "O", "its_metals_(and_how_many_O_each_has)": "Ga at 1.99 Å (5 O), In at 2.14 Å (6 O), In at 2.32 Å (7 O)", "Bader_charge_e": -1.04, "spin": 0.48, "is_the_defect's_own_atom": false}, {"atom": "O", "its_metals_(and_how_many_O_each_has)": "Ga at 1.89 Å (5 O), In at 2.14 Å (6 O), In at 2.24 Å (7 O)", "Bader_charge_e": -1.04, "spin": 0.44, "from_the_first_Å": 2.28, "is_the_defect's_own_atom": true}], "from_the_chosen_site_Å": 5.76, "film's_change": {"furthest_move": "O by 0.77 Å", "move_over_0.5_Å": "1 O", "bonds_broken": "1 Ga–O"}, "of_which_the_images'_correction_in_r²SCAN_eV": 0.11, "the_hole_as_it_relaxed_in_HSE06_directly,_with_that_method's_lengths_and_spins": {"its_anions": [{"atom": "O", "its_metals_(and_how_many_O_each_has)": "Ga at 1.89 Å (5 O), In at 2.13 Å (6 O), In at 2.22 Å (7 O)", "spin": 0.46}], "atoms_with_at_least_0.1_of_the_hole's_spin": [{"atom": "O", "its_metals_(and_how_many_O_each_has)": "Ga at 2.00 Å (5 O), In at 2.13 Å (6 O), In at 2.31 Å (7 O)", "spin": 0.51, "is_the_defect's_own_atom": false}, {"atom": "O", "its_metals_(and_how_many_O_each_has)": "Ga at 1.89 Å (5 O), In at 2.13 Å (6 O), In at 2.22 Å (7 O)", "spin": 0.46, "from_the_first_Å": 2.23, "is_the_defect's_own_atom": true}], "from_the_chosen_site_Å": 5.73, "from_the_other_charges'_forms_Å": {"0": 4.2, "−2": 4.2}, "film's_change": {"furthest_move": "O by 0.76 Å", "move_over_0.5_Å": "1 O", "bonds_broken": "1 Ga–O"}}}, {"charge": "−2", "starting_structures": "39", "it_is": "an oxide ion", "its_anions": [{"atom": "O", "Bader_charge_e": -1.26}], "from_the_chosen_site_Å": 4.12, "film's_change": {"furthest_move": "O by 1.17 Å", "move_over_0.5_Å": "3 O and 2 Ga", "bonds_broken": "1 In–O and 2 Ga–O", "bonds_made": "1 In–O, 2 Ga–O and 1 Zn–O"}, "atoms_within_3.5_Å_xyz": "O 0.00 0.00 0.00; Ga 0.27 -1.14 -1.38; Ga 1.26 0.95 1.10; In -0.26 -1.54 1.49; O 0.00 0.42 2.52; O 1.15 -2.39 -0.05; O 2.06 1.76 -0.44; O -1.34 -2.10 -1.49; O -2.46 1.04 -1.26; O 2.54 -0.38 1.50; O -0.44 -0.21 -3.06", "its_own_atoms'_wavenumbers_cm⁻¹": [690, 434, 375], "formation_energy_eV": {"r²SCAN": -0.86, "DD-PBE0": -1.9, "HISS": -2.0, "HSE06, relaxed": -1.13}, "of_which_the_images'_correction_in_r²SCAN_eV": 0.43, "to_add_for_a_free_energy_eV": {"against": "0.2 bar of O₂", "100 °C": 0.4}}], "between_the_charges'_forms_in_r²SCAN_Å": {"0 and −1": 4.2, "0 and −2": 7.0, "−1 and −2": 4.2}, "levels_from_the_conduction_edge_eV": {"(0/−2)": {"r²SCAN": -0.82, "HSE06": -1.0, "DD-PBE0": -1.41, "HISS": -1.39, "HSE06, relaxed": -1.03}}, "those_levels_over_the_valence_edge_eV": {"(0/−2)": {"r²SCAN": 0.62, "HSE06": 1.57, "DD-PBE0": 2.11, "HISS": 2.06, "HSE06, relaxed": 1.6}}, "correlation_energy_U,_the_second_electron's_level_less_the_first's_eV": {"r²SCAN": -0.15, "HSE06": -0.63, "DD-PBE0": -0.66, "HISS": -0.89, "HSE06, relaxed": -0.65}, "stablest_of_these_charges_at_the_conduction_edge,_before_any_hop": {"r²SCAN": "−2", "HSE06": "−2", "DD-PBE0": "−2", "HISS": "−2", "HSE06, relaxed": "−2"}, "those_methods_agree_on_it": true, "notes": ["At charge −2, the film doesn't go back once the defect is undone, but in r²SCAN stays 0.06 eV over where it began."], "note_on_the_runs": "A run of rough relaxations has up to four, with the time of all and the steps of the longest.", "run_times": ["rough r²SCAN relaxations of a search, in our DFT code, 35 runs (168 to 169 atoms): 147 to 2,514 s each on 4 vCPUs (AMD EPYC, Intel Xeon).", "relaxations with a learned potential, and not DFT, 2 runs (169 atoms): 7 s each on one shared H100.", "r²SCAN relaxation and single point, in our DFT code, 4 runs (168 to 169 atoms): 291 to 656 s each on 8 vCPUs (AMD EPYC, Intel Xeon).", "single points in HSE06, DD-PBE0, HISS, with the search for lower states, in our DFT code, 3 runs (169 atoms): 60 to 124 s each on one H100.", "HSE06 relaxation and single point, in our DFT code, 4 runs (169 atoms): 23 to 57 s each on one H100.", "r²SCAN force constants by finite differences, in our DFT code, 3 runs (168 to 169 atoms): 184 to 526 s each on 8 vCPUs (AMD EPYC, Intel Xeon).", "the molecule O₂ in each method, in our DFT code (2 atoms): 231 s on 8 vCPUs (AMD EPYC).", "rough r²SCAN relaxations of a search, in our DFT code (168 atoms): 45 s on 8 vCPUs (AMD EPYC).", "r²SCAN relaxation and single point, in our DFT code (168 atoms): 18 s on one H100.", "single points in HSE06, DD-PBE0, HISS, with the search for lower states, in our DFT code (168 atoms): 57 s on one H200.", "HSE06 relaxation and single point, in our DFT code (168 atoms): 29 s on one H200.", "single points in r²SCAN, HSE06, DD-PBE0, HISS, with the search for lower states, in our DFT code (168 atoms): 133 s on one H100.", "single points in HSE06, with the search for lower states, in our DFT code (168 atoms): 36 s on one H200."]}